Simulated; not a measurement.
{"fragment": "dmap", "formula": "C5H12NO", "covered_by": "O*, 16 in the cell, or 10.9 a nm²", "abbreviations": {"dmap": "1-dimethylamino-2-propoxide, C5H12NO"}, "face": "θ-CuAl₂(001)", "about": "Part of a network of reactions for the thermal atomic layer deposition of CuAl2 on itself. The slab was cut from the crystal at rev-vdW-DF2's lattice (a = 6.044, c = 4.870 Å), and is 7.1 Å thick, with its lowest 55% of atoms held and Al outermost. In rev-vdW-DF2 it had the lowest surface energy of 29 endings of 9 low-index faces that aren't polar, each in its smallest cell, at chemical potentials midway between those of the film's equilibria with its two neighbouring solids. In rev-vdW-DF2's tests of this slab with Cl, CO and an adatom, a finer k-mesh than the energies' moved an energy of adsorption by up to 0.07 eV (5.8%), a wider cell (where the site was the same) by 0.02 eV (1.8%), and more held layers by 0.10 eV (8.0%), where the percentages are of those energies' mean size. The film is taken to be this form of the crystal, though it may grow in another, or be amorphous.", "method": "Plane-wave PAW DFT in our DFT code. rev-vdW-DF2 made the structures and vibrations, from starts that learned potentials proposed, and r²SCAN+rVV10, optB88-vdW and RPBE are single points on those structures. optB88-vdW is close kin to rev-vdW-DF2, so their agreement shows little. RPBE has no dispersion, so it binds large fragments too weakly, to the slab and to each other. A star marks what is adsorbed. Energies are electronic, with no zero-point energy unless they say so. PET-MAD ran with D3 dispersion. The slab is Al64Cu24, with its lowest 48 atoms held, in a cell of 1.46 nm² by 25 Å, with a dipole correction. Its k-mesh is 3×3 for structures and 3×3 for energies, which are extrapolated from a Gaussian smearing of 0.2 eV. Each energy had a search for lower electronic states. rev-vdW-DF2's also tested for a magnet, and the other methods have spin only where it found one. In a bond or a structure the slab's atoms are marked (s) and the layer's (l), and z is from the slab's highest atom under the layer alone. Atoms count as bonded within 1.22 times the sum of their covalent radii plus 0.1 Å, and hollows of different stacking aren't told apart. Wavenumbers are with the slab held still, so by the reduced mass the stretch of a bond to one of its atoms is too low, by up to about half where that atom is much the lighter. The layer is held still too, so the stretch of a heavy atom's bond to one of its light atoms can be several times too low. The layer's copies are spectators, and whatever the equation names is added to them. Every structure has that same count, which stay whole on the slab but are arranged anew, and its energy is taken against the layer alone, as its own search arranged it, which needn't be the lowest way. What is added can squeeze the spectators into the rest of a small cell, which can cost more than on a wide face at this coverage. Only a metal atom that is added, bare or in a complex, may bond to spectators, and not if one of its ligands is their like. Any other bond to one counts as another species, and so as another step. Whether such a layer would form, or last at a process's temperature, isn't tested here.", "the_layer_alone_in_rev-vdW-DF2": {"copies_by_their_bonds": {"O to 3 Al": 11, "O to 2 Al": 4, "O to 2 Al and 1 Cu": 1}, "it_rebuilds_the_face": "It moves atoms of the slab by up to about 1.8 Å."}, "known_errors": ["Against 9 binding energies of H, O and small molecules on Ru, Rh and Ir, derived from measurements, the mean absolute error was 0.33 eV (29% of the mean size) in rev-vdW-DF2, 0.49 (43%) in r²SCAN+rVV10, 0.33 (29%) in optB88-vdW and 0.29 (25%) in RPBE. In rev-vdW-DF2, all of them were too strong. RPBE's error is mostly that of NH₃ and two alkanes, which it binds too weakly or not at all. In rev-vdW-DF2, 7 differences between them of over 0.2 eV (0.61 on average) were 25% off, and 100% had the right sign. So rev-vdW-DF2 missed our pass mark (0.2 eV and 25%, with differences under 50% off and 85% right in sign). Trends between faces are barely tested. No measured case had a halogen, a precursor or a large ligand, or was on Mo or a compound.", "That check is of clean faces. Among spectators only two values were checked, water's binding among O on Ru and CO's barrier to burning among O on Rh (with 0.44 of a layer, against the measured 0.5), and the mean absolute error was 0.18 eV (20% of the mean size) in rev-vdW-DF2, 0.33 (37%) in r²SCAN+rVV10, 0.18 (21%) in optB88-vdW and 0.27 (30%) in RPBE. These are too few for a pass.", "A lower arrangement may exist. A fragment that is no step's reactant has seldom had such a start.", "Of 161 random states and tops on covered faces, a search twice as long from another seed found one lower by over 0.1 eV for 29 (18%), by 1.12 eV at most, and only a higher one for 25. It found one for 1 of the 2 that had none.", "In 14 random cases with no spin in the narrower cells, VASP's r²SCAN+rVV10 gave the saddles' heights over their two ends within 0.008 eV of this program's on average (1.0% of their mean size), and 0.04 eV at worst."], "search": "The learned potential PET-MAD relaxed 64 starts, and then 32 changes to the lowest. Some were set aside, as one of the slab's atoms left its site (5 starts); two spectators came within bonding distance (1 start). Another learned potential relaxed the lowest again. DFT relaxed 2 of the proposed structures.", "reaction": "5 CH4(g) + H2O(g) + NH3(g) → dmap* + 6.5 H2(g)", "its_energy_eV": {"covered": {"rev-vdW-DF2": 1.36, "r²SCAN+rVV10": 1.74, "optB88-vdW": 1.02, "RPBE": 3.96, "range": "2.94 eV, 146% of their mean size (0.72 eV without RPBE)", "signs": "agree"}, "clean": {"rev-vdW-DF2": 2.07, "r²SCAN+rVV10": 2.34, "optB88-vdW": 1.87, "RPBE": 4.5}}, "rise_from_the_clean_face_eV": {"rev-vdW-DF2": -0.71, "r²SCAN+rVV10": -0.59, "optB88-vdW": -0.85, "RPBE": -0.53, "range": "0.32 eV, 48% of their mean size (0.26 eV without RPBE)", "signs": "agree"}, "in_rev-vdW-DF2": {"bonded": "O to 2 Al; N to 1 Al", "bonded_on_the_clean_face": "O to 2 Al; N to 1 Al", "bonds_to_the_slab_Å": {"O7–Al(s)": [1.88, 1.99], "N11–Al(s)": [2.08]}, "own_bonds_Å": {"C1–C5": 1.52, "C5–O7": 1.47, "C5–C8": 1.52, "C8–N11": 1.49, "N11–C12": 1.49, "N11–C16": 1.49}, "bader_charge_e": -0.87, "bader_charges_e": {"C1": 0.02, "C5": 0.43, "O7": -1.4, "C8": 0.28, "N11": -1.09, "C12": 0.29, "C16": 0.28}, "work_function_eV": {"the_layer_alone": 4.63, "with_it": 3.38}, "wavenumbers_cm-1": "70 95 103 153 198 215 238 254 272 281 304 329 370 422 476 495 523 576 810 831 901 920 979 992 1046 1069 1086 1125 1166 1175 1222 1266 1293 1335 1357 1367 1390 1413 1428 1431 1438 1442 1445 1453 1464 2925 2930 2938 2943 2948 2992 3010 3011 3030 3030 3067 3073", "to_the_nearest_spectators_Å": ["H6–O(l) 2.35", "H19–O(l) 2.41", "O7–O(l) 2.70"], "structure_Å": "C1 0.00 0.00 2.19; H2 0.29 1.06 2.13; H3 0.11 -0.34 3.23; H4 0.69 -0.60 1.58; C5 -1.44 -0.22 1.76; H6 -1.64 -1.30 1.78; O7 -1.70 0.24 0.39; C8 -2.41 0.55 2.64; H9 -2.20 1.63 2.55; H10 -2.31 0.25 3.70; N11 -3.82 0.32 2.19; C12 -4.32 -0.97 2.72; H13 -5.34 -1.14 2.33; H14 -3.68 -1.79 2.40; H15 -4.37 -0.92 3.82; C16 -4.69 1.40 2.72; H17 -5.72 1.26 2.36; H18 -4.68 1.38 3.82; H19 -4.33 2.38 2.37; Al(s) -0.52 0.36 -1.06; Al(s) -3.67 0.32 0.12; O(l) -0.96 -3.05 0.37; O(l) -3.68 2.30 0.05; O(l) -3.67 -1.53 -0.11"}, "doubts": ["Some of these results are doubtful; see the notes after them."], "notes_on_the_results": {"doubts": ["dmap*, with the layer, moves an atom of the slab by about 1.99 Å, so it doesn't simply lie on the face as that was cut."]}, "run_times": ["a search for a fragment's layers with the learned potential PET-MAD (120 atoms): 2,505 s on 16 vCPUs (AMD EPYC).", "anneals by molecular dynamics, and relaxations with a learned potential, and not DFT (104 atoms): 102 s on one shared H100.", "relaxations with a learned potential, and not DFT, 2 runs (104 to 123 atoms): 1 s each on one shared H100.", "rev-vdW-DF2 relaxation of a slab in our DFT code, 7 runs (104 to 123 atoms): 111 to 312 s each on 16 vCPUs (AMD EPYC, Intel Xeon).", "rev-vdW-DF2 single point on a slab in our DFT code, with a search for lower electronic states, 6 runs (104 to 123 atoms): 46 to 686 s each on 16 vCPUs (AMD EPYC, Intel Xeon).", "a search for a fragment's poses with the learned potential PET-MAD (107 atoms): 994 s on 16 vCPUs (AMD EPYC).", "a search for a fragment's poses among spectators with the learned potential PET-MAD (123 atoms): 868 s on 16 vCPUs (Intel Xeon).", "r²SCAN+rVV10 single point on a slab in our DFT code, with a search for lower electronic states, 3 runs (104 to 123 atoms): 159 to 277 s each on 16 vCPUs (AMD EPYC).", "optB88-vdW single point on a slab in our DFT code, with a search for lower electronic states, 3 runs (104 to 123 atoms): 53 to 178 s each on 16 vCPUs (AMD EPYC, Intel Xeon).", "RPBE single point on a slab in our DFT code, with a search for lower electronic states, 3 runs (104 to 123 atoms): 34 to 60 s each on 16 vCPUs (AMD EPYC, Intel Xeon).", "rev-vdW-DF2 force constants of an adsorbate by finite differences in our DFT code, 4 runs (123 atoms): 775 to 2,725 s each on 16 vCPUs (AMD EPYC, Intel Xeon)."]}